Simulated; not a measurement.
{"formula": "Li2CuI4", "space_group": "P-42m", "property": "effective masses", "method": {"name": "r²SCAN+rVV10 without spin–orbit coupling or phonons, as the bare bands' conductivity masses, averaged over each edge's carriers at 300 K", "program": "The DFT code and BoltzTraP2 26.3.1", "known_error": "We have no test on magnets, whose masses depend strongly on the functional."}, "notes": ["A carrier's mass is the harmonic mean over directions.", "The distance to the next band is the least at one k-point, among the states within 0.1 eV of the edge.", "Spin–orbit coupling on its heavy atoms can change the masses markedly.", "The moments are held in their order, which a real crystal may have lost at 300 K. Another order, even of nearly the same energy, can halve or double a heavy mass.", "The remaining notes are on the crystal's structure and ground state.", "r²SCAN binds monovalent Cu in halides too weakly against divalent Cu and the metal, by 0.3 to 0.5 eV for each Cu atom in our tests against measurement. So it makes the real CuCl, CuBr and CuI unstable, and halides with less Cu too stable.", "The ground state's two gaps alone don't show whether spin–orbit coupling has inverted the bands.", "Without a U, the gap in r²SCAN+rVV10 of a compound with moments on an open d shell can be several times too narrow.", "With spin–orbit coupling a gap in r²SCAN+rVV10 is usually too narrow, unless the bands are inverted, so it needn't be nearer the real one than the gap without.", "r²SCAN+rVV10 can choose the wrong magnetic order, or give one to a crystal that really has none."], "caution": "Some of these results are doubtful; see the notes after them.", "structure": {"cell": {"a": 7.163, "c": 4.535}, "sites": [["Li", "2e", 0.5, 0, 0], ["Cu", "1a", 0, 0, 0], ["I", "4n", 0.2348, 0.2348, 0.2337]], "relaxed_in": "r²SCAN+rVV10", "starting_structure": "a calculated one from the Alexandria database"}, "values": {"electron_mass_mₑ": 2.2, "electron_masses_by_direction_mₑ": {"in the ab plane": 2.8, "along c": 1.6}, "electron_density_of_states_mass_mₑ": 1.6, "effective_density_of_conduction_states_at_300_K_per_cm3": 5.1e+19, "distance_to_the_next_conduction_band_of_its_spin_eV": 3.8, "hole_mass_mₑ": 2.7, "hole_masses_by_direction_mₑ": {"in the ab plane": 2.2, "along c": 5.3}, "hole_density_of_states_mass_mₑ": 5.7, "effective_density_of_valence_states_at_300_K_per_cm3": 3.4e+20, "distance_to_the_next_valence_band_of_its_spin_eV": 0.0}, "ground_state": {"method": "r²SCAN+rVV10", "program": "dft", "energy_above_hull_meV_per_atom": 85, "magnetic_order": "antiferromagnetic"}, "notes_on_the_results": {"notes": ["The gap of these bands, 0.43 eV, is well under HSE06's, 1.27, but HSE06 can overstate the gaps of such compounds, so either may be the nearer.", "The magnetic cell is twice as large as the crystal's primitive cell. That folds the bands, so the next band can be the same one, brought from another wavevector.", "The remaining notes are on the crystal's structure and ground state.", "The crystal's relaxation moved far from the starting structure."]}, "run_times": {"this_property": ["r²SCAN+rVV10 single point with band energies, 6 runs (14 atoms, 192 k-points, spin-polarised): from 13 s (bands at 20 k-points) to 66 s (bands at 320 k-points) on 16 vCPUs (AMD EPYC), summing to 4.0 min.", "BoltzTraP2, band interpolation and Boltzmann transport (14 atoms, 14 bands, 388 irreducible k-points): 7 s on 4 vCPUs (AMD EPYC).", "Together these used 64 vCPU-minutes."]}}